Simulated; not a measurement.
{"formula": "In2Te2S", "space_group": "Imm2", "property": "large polarons", "method": {"name": "r²SCAN+rVV10, by Fröhlich's model and Feynman's solution of it, from the band masses, the Born charges and the vibrations at Γ, with the response to a field in r²SCAN", "program": "dft", "known_error": "In our tests on six simple semiconductors and halides, the electrons' coupling lay within 20% of the value that follows from measurements in five (listed by Devreese, arXiv:cond-mat/0004497) and was half of it in CuCl (whose measured phonon we took from memory), and holes, edges of d or f bands and compounds of Pb, Bi or Po weren't tested."}, "notes": ["Spin–orbit coupling is left out. Where an edge is made of the levels of In or Te, other than s levels, it can change that carrier's mass severalfold, and the other values change with the mass.", "Masses are in electron masses, at the polar phonons' energy from each band edge, and α is the Fröhlich coupling. The model leaves out short-range forces, which can trap a carrier whatever its α.", "The remaining notes are on the crystal's structure and ground state.", "The gap in r²SCAN+rVV10 is typically 20 to 30% too narrow, by our tests.", "With spin–orbit coupling a gap in r²SCAN+rVV10 is usually too narrow, so it needn't be nearer the real one than the gap without."], "caution": "Some of these results are doubtful; see the notes after them.", "values": {"electron_frohlich_coupling": 0.492, "electron_polaron_binding_meV": 9.6, "electron_polaron_mass_m_e": 0.16, "hole_frohlich_coupling": 1.01, "hole_polaron_binding_meV": 20, "hole_polaron_mass_m_e": 0.65, "mean_longitudinal_polar_phonon_meV": 19}, "structure": {"cell": {"a": 4.362, "b": 12.73, "c": 5.889}, "sites": [["In", "4d", 0, 0.1507, 0], ["Te", "4d", 0, 0.3532, 0.1906], ["S", "2a", 0, 0, 0.2505]], "relaxed_in": "r²SCAN+rVV10", "starting_structure": "a calculated one, made by putting other elements into a structure from the Materials Project or the Crystallography Open Database and relaxing it with the learned potential PET-OMat"}, "ground_state": {"method": "r²SCAN+rVV10", "program": "dft", "energy_above_hull_meV_per_atom": 45, "magnetic_order": "none"}, "notes_on_the_results": {"notes": ["ε∞ is 7.79 and ε₀ is 12.5, and 1/ε∞ − 1/ε₀, as a mean over directions, is 0.0464. The longitudinal polar modes that screen most lie between 9 and 43 meV. One mean stands for them only roughly.", "Electrons, at Γ: the conductivity mass is 0.15, and α uses ⟨√m⟩² = 0.15. Summed over the polar modes, α is 0.49, and with a mean phonon of 19 meV the length √(ħ/2mω) is 36.4 Å. The polaron is bound by 9.6 meV, and its mass is 0.16.", "Holes, at Γ: the conductivity mass is 0.53, and α uses ⟨√m⟩² = 0.60, over 2 bands. Summed over the polar modes, α is 1.01, and with a mean phonon of 19 meV the length √(ħ/2mω) is 18.2 Å. The polaron is bound by 19.6 meV, and its mass is 0.65. With the band's anisotropy, the coupling adds to the polaron's mass, to first order, as α = 1.15 would in a round band. By direction and band, the masses run from about 0.17 to 4.1 or more, so one mass stands for them only roughly. At 0.25 Å⁻¹ from this edge the band is still within 0.05 eV of it, so these carriers' values are rough.", "Each band within 0.12 eV of an edge is calculated out to 0.4 Å⁻¹ from it, and interpolated smoothly between the calculated directions. The conductivity mass is from the carriers' mean squared speed in those bands, by Boltzmann's weights. Their kT is set to two fifths of the phonons' energy, so that a parabolic band's current would be carried at that energy.", "For the coupling and the range of masses, a band is taken as a parabola in each direction, which understates α and the polaron's mass where it flattens further out. Where it doesn't reach the phonons' energy, the parabola is fitted where it comes nearest to that, and is rough. In the coupling, a split-off band counts by its Boltzmann factor at 300 K, or is left out if it's over 0.04 eV away and flat in some direction. A polaron's mass is the conductivity mass times the factor that Feynman's whole solution gives for the ellipsoid that best fits its band.", "With so narrow a calculated gap, ε∞ and a light band's mass can be far off, and the polarons' values with them."]}, "run_times": {"this_property": ["r²SCAN+rVV10 finite-difference Γ-point phonons with their ground state (5 atoms, 144 k-points): 34 s on 16 vCPUs (AMD EPYC).", "r²SCAN DFPT permittivity and Born charges with their ground state (5 atoms, 144 k-points, 576-point k-mesh for the density and further k-points of its own for the field's response): 40 s on 16 vCPUs (AMD EPYC).", "r²SCAN+rVV10 single point with band energies, 5 runs (5 atoms, 64 k-points): from 8 s (bands at 6 k-points) to 26 s (bands at 169 k-points) on 4 vCPUs, summing to 61 s.", "Together these used 24 vCPU-minutes."]}}